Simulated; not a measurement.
{"material": "amorphous Al₀.₅Si₀.₅N₁.₁₇ on monolayer MoTe₂", "family": "amorphous insulators on monolayer channels", "design": {"channel": "MoTe2", "host": "Al", "guest": "Si", "share": 0.5, "nitrogen": 1}, "what": "one periodic stack of amorphous Al₀.₅Si₀.₅N₁.₁₇ and monolayer MoTe₂, with two interfaces", "formula": "Al43Mo12H8N103Si43Te24", "method": "A stack is periodic, with one perfect trigonal prismatic sheet of 12 formula units between the two faces of a film of the insulator. The film was melted and quenched alone by the learned potential PET-MAD, with every mass set to 25 u, and four hydrogens on each face, which extra anions balance (two H₂O in an oxide). Restraints kept it within 21 Å, the anions apart, and each hydrogen on an anion near its face. That potential, with D3's dispersion, laid the sheet on the film and set the stack's height. Then r²SCAN+rVV10 relaxed its atoms for up to about eight steps at Γ, and r²SCAN at one other k-point lined up the sheet and the film's middle by the potentials at their atoms. The insulator's edges are medians over 5 cells of the glass alone, which PET-MAD quenched and r²SCAN relaxed. They are from PBE0 with 1/ε∞ of exact exchange, in one snapshot of PET-MAD's zero-point and 300 K vibrations. The sheet is cut from the 2H crystal, as r²SCAN+rVV10 relaxes that. Its edges are the free sheet's in HSE06, each moved as spin–orbit coupling moves r²SCAN's. The code is our DFT code, but for the crystal, the spin–orbit shifts and the glass's ε∞, which are VASP's.", "check_against_measurements": {"summary": "This method failed its check, against 20 barriers for holes by photoemission on MoS₂ and WS₂ of one or more layers. A change of insulator was 1.31 eV off (root mean square), where 0.5 was allowed and predicting no change gives 1.28. The values were 1.0 eV off, and the worst, one each of TiO₂ and ZnO, 2.5 eV. Three changes of channel on silica were 0.95 eV off, against 0.57. Six conduction edges by internal photoemission were from 0.4 eV too low to 1.4 eV too high. These figures are from before hydrogen was tethered to the anions in the melt. The channel's gap, which the barrier for electrons subtracts, is unchecked, as are the density, the permittivity and the bonds.", "properties": {}}, "caveats": ["The barriers rest on the dipoles of the film's faces, which the potential and the assumed amount of hydrogen set, and the standard errors leave that out. The potential feels no long-range field, and nothing keeps a film unpolarised. So a stack's barriers are for the film's middle, between faces whose own can differ by 2 eV. An insulator that is grown on a sheet may meet it quite differently, and its screening of the sheet's gap isn't included.", "A stack has a gap if r²SCAN gives it over 0.3 eV at its one k-point. The others are averaged in, and the mean is unsound if they are the majority.", "By our own rule, a cell is partly crystallised if its cations' strongest Bragg peak is over half a perfect crystal's. Glassy ones have 0.15 to 0.4 of it, and some lie between.", "The hybrid's gaps of these glasses can miss those of real films by about 2 eV either way. Silica's is 9.9 eV against a measured 8.9 (Afanas'ev and Stesmans, 2000).", "The quick quench leaves defects in some films, such as molecules of water, or silicon with under four anions."], "this_stack": {"electron_barrier_ev": 0.963, "hole_barrier_ev": 1.927, "r2scan_gap_at_one_k_point_ev": 0.947}, "mean_of_all_stacks": {"electron_barrier_ev": 1.629, "hole_barrier_ev": 1.261, "percent_with_a_gap": 62.5}, "partly_crystallised": false, "strongest_bragg_peak_of_the_cations": 0.163, "closest_pair_across_without_hydrogen": {"atoms": "Te–N", "angstrom": 2.87}, "hydrogens_on_no_anion": 0, "oxygens_with_two_or_more_hydrogens": 0, "silicons_with_under_four_anions": 3, "quench_ps": 13.8, "structure_from_learned_potential": {"lattice_angstrom": [[12.271, 0.0, 0.0], [-6.135, 10.627, 0.0], [0.0, 0.0, 26.656]], "sites_fractional": [["Mo", 0.1607, 0.6401, 0.0588], ["Te", 0.8283, 0.3079, 0.9912], ["Te", 0.8296, 0.3068, 0.1248], ["Mo", 0.3281, 0.9724, 0.0586], ["Te", 0.9939, 0.642, 0.9922], ["Te", 0.9935, 0.6384, 0.1269], ["Mo", 0.1622, 0.142, 0.0594], ["Te", 0.8276, 0.8064, 0.9929], ["Te", 0.8282, 0.81, 0.1282], ["Mo", 0.3273, 0.4743, 0.0596], ["Te", 0.9956, 0.1386, 0.9907], ["Te", 0.996, 0.1417, 0.1268], ["Mo", 0.4945, 0.8078, 0.0594], ["Te", 0.1609, 0.4743, 0.9902], ["Te", 0.1599, 0.4731, 0.1264], ["Mo", 0.4947, 0.3084, 0.0596], ["Te", 0.1583, 0.9706, 0.9937], ["Te", 0.1643, 0.9767, 0.1265], ["Mo", 0.6621, 0.6413, 0.0605], ["Te", 0.3288, 0.3091, 0.9921], ["Te", 0.3282, 0.3077, 0.1274], ["Mo", 0.8289, 0.975, 0.0594], ["Te", 0.4953, 0.6405, 0.9928], ["Te", 0.4941, 0.6412, 0.1273], ["Mo", 0.6627, 0.1397, 0.0579], ["Te", 0.3284, 0.8067, 0.9911], ["Te", 0.3265, 0.8067, 0.1266], ["Mo", 0.8274, 0.4743, 0.0589], ["Te", 0.494, 0.1415, 0.9926], ["Te", 0.4972, 0.1396, 0.1243], ["Mo", 0.9933, 0.8065, 0.0608], ["Te", 0.6607, 0.475, 0.9921], ["Te", 0.6614, 0.4733, 0.1277], ["Mo", 0.9965, 0.3071, 0.058], ["Te", 0.6605, 0.9715, 0.9911], ["Te", 0.6619, 0.9749, 0.1266], ["Si", 0.1266, 0.6918, 0.6455], ["N", 0.5475, 0.4613, 0.448], ["N", 0.4809, 0.1339, 0.8912], ["Si", 0.209, 0.0731, 0.493], ["N", 0.7731, 0.2777, 0.5287], ["Si", 0.3568, 0.9137, 0.6863], ["Si", 0.2066, 0.4867, 0.6755], ["Al", 0.1226, 0.929, 0.2833], ["N", 0.7658, 0.1182, 0.341], ["Si", 0.1466, 0.7323, 0.762], ["Si", 0.0776, 0.3095, 0.3367], ["N", 0.7195, 0.7456, 0.7819], ["Si", 0.8847, 0.6986, 0.4702], ["N", 0.2699, 0.5537, 0.4365], ["Al", 0.0385, 0.3755, 0.8617], ["Si", 0.5132, 0.7074, 0.3382], ["Si", 0.4885, 0.17, 0.6521], ["N", 0.966, 0.7621, 0.5269], ["N", 0.5457, 0.1727, 0.3324], ["N", 0.0896, 0.3576, 0.5987], ["N", 0.7591, 0.4782, 0.7198], ["N", 0.2704, 0.7235, 0.7877], ["N", 0.7176, 0.6818, 0.6805], ["N", 0.5117, 0.5126, 0.7438], ["Al", 0.8146, 0.6381, 0.561], ["N", 0.9958, 0.3481, 0.2941], ["Si", 0.3924, 0.0981, 0.3572], ["N", 0.0997, 0.0573, 0.4456], ["N", 0.9988, 0.8872, 0.3337], ["N", 0.636, 0.4197, 0.2833], ["N", 0.5454, 0.0537, 0.4956], ["Al", 0.6315, 0.5093, 0.6974], ["N", 0.3749, 0.2204, 0.3797], ["N", 0.7175, 0.1312, 0.8657], ["Si", 0.2009, 0.017, 0.7858], ["Al", 0.26, 0.6687, 0.4821], ["N", 0.3892, 0.7338, 0.3466], ["Si", 0.5798, 0.2482, 0.2759], ["Al", 0.8883, 0.4448, 0.5132], ["N", 0.7175, 0.2551, 0.2549], ["Si", 0.0135, 0.4386, 0.7547], ["N", 0.7144, 0.7078, 0.5733], ["Al", 0.9855, 0.4922, 0.321], ["N", 0.3605, 0.1722, 0.483], ["N", 0.9814, 0.4556, 0.457], ["Al", 0.0764, 0.8884, 0.6888], ["Al", 0.7629, 0.9718, 0.3272], ["N", 0.2545, 0.6028, 0.5454], ["N", 0.8902, 0.3757, 0.856], ["Si", 0.8848, 0.4797, 0.6181], ["Al", 0.2333, 0.9592, 0.5952], ["Si", 0.8188, 0.764, 0.7287], ["N", 0.6163, 0.2928, 0.4539], ["Al", 0.2483, 0.5839, 0.3653], ["N", 0.275, 0.0513, 0.3117], ["Al", 0.9039, 0.6819, 0.2528], ["N", 0.6677, 0.8656, 0.6423], ["N", 0.9738, 0.6016, 0.658], ["N", 0.4924, 0.5661, 0.3041], ["N", 0.4864, 0.6287, 0.6289], ["N", 0.2761, 0.3467, 0.7747], ["N", 0.1243, 0.1191, 0.541], ["Al", 0.0189, 0.0692, 0.2733], ["Al", 0.182, 0.3131, 0.5557], ["Al", 0.9126, 0.7209, 0.3538], ["N", 0.2603, 0.1347, 0.8938], ["Al", 0.3046, 0.1576, 0.2511], ["Si", 0.49, 0.1383, 0.7631], ["N", 0.4298, 0.8424, 0.6545], ["Al", 0.8567, 0.1302, 0.4051], ["N", 0.5241, 0.4169, 0.6426], ["N", 0.0609, 0.7959, 0.2373], ["N", 0.8952, 0.0218, 0.5898], ["N", 0.4751, 0.8168, 0.562], ["Al", 0.3985, 0.8504, 0.3929], ["N", 0.2012, 0.6019, 0.6365], ["N", 0.4669, 0.3519, 0.8555], ["N", 0.9887, 0.5106, 0.5691], ["N", 0.0081, 0.1748, 0.7615], ["Si", 0.8653, 0.1528, 0.7399], ["N", 0.4371, 0.5958, 0.8203], ["N", 0.325, 0.3007, 0.2819], ["Al", 0.7127, 0.2179, 0.5907], ["Al", 0.6823, 0.1967, 0.3686], ["Si", 0.1281, 0.2986, 0.7949], ["Si", 0.5634, 0.9018, 0.6116], ["Si", 0.4006, 0.1915, 0.8611], ["N", 0.4927, 0.6245, 0.5007], ["N", 0.3632, 0.1283, 0.797], ["Al", 0.5339, 0.9009, 0.5], ["N", 0.7467, 0.6741, 0.2538], ["N", 0.0818, 0.0324, 0.816], ["N", 0.4623, 0.1886, 0.2319], ["N", 0.8005, 0.5438, 0.496], ["Si", 0.6477, 0.4276, 0.4847], ["N", 0.0607, 0.4031, 0.7002], ["Si", 0.7304, 0.8853, 0.757], ["N", 0.4201, 0.7879, 0.4549], ["Al", 0.1151, 0.406, 0.4476], ["Al", 0.6404, 0.6114, 0.4123], ["Si", 0.659, 0.7194, 0.6298], ["Al", 0.4583, 0.7169, 0.6876], ["N", 0.7335, 0.0243, 0.7657], ["N", 0.1334, 0.3029, 0.4902], ["Si", 0.3502, 0.4336, 0.3039], ["N", 0.8977, 0.0731, 0.4799], ["Al", 0.7982, 0.0366, 0.5372], ["N", 0.0795, 0.1621, 0.3359], ["Al", 0.662, 0.7385, 0.5146], ["N", 0.226, 0.9545, 0.5231], ["Si", 0.7946, 0.0188, 0.6353], ["N", 0.8207, 0.3752, 0.3617], ["Al", 0.2956, 0.591, 0.7908], ["N", 0.3216, 0.5747, 0.7215], ["Al", 0.1268, 0.1377, 0.8682], ["Si", 0.4348, 0.6525, 0.4443], ["Al", 0.4104, 0.6151, 0.56], ["N", 0.0989, 0.267, 0.8595], ["N", 0.1356, 0.0581, 0.2374], ["Al", 0.7498, 0.8245, 0.2613], ["N", 0.1477, 0.7176, 0.4787], ["Al", 0.421, 0.4358, 0.8142], ["Si", 0.91, 0.5971, 0.7164], ["Al", 0.4647, 0.4588, 0.5107], ["N", 0.1402, 0.0251, 0.7283], ["Si", 0.4143, 0.4571, 0.6256], ["N", 0.1848, 0.7857, 0.5905], ["N", 0.5595, 0.793, 0.7453], ["Si", 0.6685, 0.1995, 0.4811], ["Si", 0.0211, 0.0391, 0.7575], ["N", 0.6936, 0.0524, 0.595], ["Si", 0.0571, 0.1456, 0.4832], ["N", 0.0873, 0.9497, 0.6227], ["N", 0.0156, 0.5819, 0.7566], ["Si", 0.3531, 0.4454, 0.7257], ["Al", 0.2517, 0.1924, 0.3371], ["N", 0.5755, 0.2384, 0.603], ["N", 0.6403, 0.8168, 0.3086], ["N", 0.197, 0.8748, 0.7961], ["Si", 0.608, 0.3924, 0.5957], ["N", 0.5677, 0.4127, 0.5387], ["N", 0.6846, 0.8963, 0.4971], ["N", 0.4778, 0.9338, 0.8347], ["N", 0.6153, 0.1862, 0.8021], ["Si", 0.3406, 0.8783, 0.8028], ["Si", 0.637, 0.5691, 0.2972], ["N", 0.2345, 0.4364, 0.3365], ["N", 0.9488, 0.7502, 0.7261], ["Al", 0.3166, 0.7473, 0.5915], ["N", 0.7742, 0.7538, 0.4607], ["Si", 0.1216, 0.5046, 0.5805], ["Si", 0.5612, 0.0858, 0.8576], ["Al", 0.3992, 0.0441, 0.4719], ["N", 0.5379, 0.6733, 0.3989], ["N", 0.8254, 0.3283, 0.6433], ["Al", 0.0139, 0.0066, 0.3802], ["N", 0.1021, 0.582, 0.3677], ["N", 0.8525, 0.9943, 0.267], ["Al", 0.963, 0.2973, 0.649], ["Si", 0.0276, 0.0146, 0.586], ["N", 0.867, 0.1368, 0.6764], ["N", 0.9484, 0.6921, 0.4161], ["N", 0.7184, 0.5976, 0.3553], ["N", 0.0022, 0.2965, 0.3961], ["N", 0.841, 0.9706, 0.3924], ["Al", 0.8317, 0.227, 0.2879], ["N", 0.8759, 0.9268, 0.7295], ["N", 0.2896, 0.3996, 0.6664], ["Si", 0.1181, 0.7906, 0.5253], ["Al", 0.5604, 0.9414, 0.7731], ["N", 0.3528, 0.43, 0.5654], ["Si", 0.7719, 0.2505, 0.8211], ["N", 0.3868, 0.9909, 0.4025], ["Si", 0.5556, 0.6592, 0.777], ["Si", 0.8022, 0.9159, 0.453], ["Si", 0.8931, 0.3493, 0.4119], ["N", 0.5587, 0.2147, 0.7078], ["Al", 0.739, 0.3225, 0.7073], ["N", 0.4311, 0.9718, 0.7443], ["N", 0.9113, 0.5924, 0.3051], ["N", 0.7651, 0.4993, 0.6013], ["Al", 0.7642, 0.4769, 0.3364], ["N", 0.3606, 0.0272, 0.6459], ["N", 0.7634, 0.2004, 0.4314], ["N", 0.8545, 0.2913, 0.7596], ["N", 0.1187, 0.4418, 0.7998], ["Al", 0.4611, 0.2845, 0.4347], ["Al", 0.0495, 0.624, 0.4249], ["N", 0.1912, 0.8023, 0.6956], ["H", 0.0782, 0.8461, 0.2052], ["H", 0.6845, 0.4472, 0.2501], ["H", 0.4561, 0.1055, 0.2219], ["H", 0.7472, 0.2986, 0.2211], ["H", 0.8515, 0.3808, 0.8891], ["H", 0.5319, 0.4015, 0.8822], ["H", 0.7661, 0.1308, 0.896], ["H", 0.235, 0.044, 0.902]]}, "structure_after_r2scan": {"lattice_angstrom": [[12.271, 0.0, 0.0], [-6.135, 10.627, 0.0], [0.0, 0.0, 26.656]], "sites_fractional": [["Mo", 0.2141, 0.6114, 0.0567], ["Te", 0.8834, 0.2798, 0.99], ["Te", 0.8866, 0.28, 0.1243], ["Mo", 0.3839, 0.9442, 0.0567], ["Te", 0.0472, 0.6118, 0.9896], ["Te", 0.0483, 0.6119, 0.125], ["Mo", 0.2155, 0.1122, 0.0558], ["Te", 0.8809, 0.7763, 0.9897], ["Te", 0.8805, 0.7776, 0.124], ["Mo", 0.3806, 0.4471, 0.0563], ["Te", 0.047, 0.1093, 0.9885], ["Te", 0.049, 0.1125, 0.1235], ["Mo", 0.5486, 0.778, 0.0567], ["Te", 0.2151, 0.4481, 0.9877], ["Te", 0.2146, 0.4454, 0.1244], ["Mo", 0.5498, 0.278, 0.0581], ["Te", 0.2166, 0.943, 0.9901], ["Te", 0.2184, 0.9482, 0.1237], ["Mo", 0.7135, 0.6096, 0.0571], ["Te", 0.3857, 0.2808, 0.9905], ["Te", 0.3798, 0.2797, 0.1237], ["Mo", 0.8804, 0.9438, 0.0565], ["Te", 0.5489, 0.6119, 0.9889], ["Te", 0.5469, 0.6111, 0.1245], ["Mo", 0.7197, 0.11, 0.0583], ["Te", 0.3821, 0.778, 0.9889], ["Te", 0.3814, 0.7772, 0.1244], ["Mo", 0.8813, 0.4459, 0.0572], ["Te", 0.5535, 0.1118, 0.9912], ["Te", 0.5516, 0.1097, 0.1242], ["Mo", 0.0486, 0.7783, 0.0574], ["Te", 0.713, 0.4429, 0.9895], ["Te", 0.715, 0.4449, 0.1256], ["Mo", 0.0515, 0.2804, 0.0555], ["Te", 0.7147, 0.9442, 0.9891], ["Te", 0.7152, 0.9415, 0.1256], ["Si", 0.1154, 0.6974, 0.6465], ["N", 0.5376, 0.4664, 0.449], ["N", 0.4665, 0.1411, 0.8947], ["Si", 0.2004, 0.0775, 0.4933], ["N", 0.7641, 0.2834, 0.5287], ["Si", 0.3454, 0.9195, 0.6873], ["Si", 0.1937, 0.4901, 0.6758], ["Al", 0.1178, 0.9337, 0.2824], ["N", 0.7612, 0.124, 0.3408], ["Si", 0.1332, 0.7374, 0.7634], ["Si", 0.0714, 0.3132, 0.3368], ["N", 0.7067, 0.752, 0.782], ["Si", 0.8746, 0.702, 0.4701], ["N", 0.261, 0.5584, 0.4369], ["Al", 0.0191, 0.3768, 0.8627], ["Si", 0.5059, 0.7123, 0.3382], ["Si", 0.4775, 0.1758, 0.6529], ["N", 0.9556, 0.7656, 0.5272], ["N", 0.5425, 0.1798, 0.3307], ["N", 0.0819, 0.3649, 0.6011], ["N", 0.7472, 0.4837, 0.7201], ["N", 0.2568, 0.7288, 0.7892], ["N", 0.7051, 0.6864, 0.6815], ["N", 0.4989, 0.5186, 0.7453], ["Al", 0.8041, 0.6433, 0.5611], ["N", 0.9878, 0.35, 0.2945], ["Si", 0.3891, 0.1058, 0.3554], ["N", 0.0903, 0.0621, 0.4468], ["N", 0.9936, 0.8923, 0.3339], ["N", 0.6303, 0.4262, 0.2815], ["N", 0.5387, 0.0591, 0.4956], ["Al", 0.6188, 0.5143, 0.6991], ["N", 0.3698, 0.227, 0.3784], ["N", 0.7026, 0.1365, 0.8667], ["Si", 0.1862, 0.0228, 0.7884], ["Al", 0.2516, 0.6739, 0.4825], ["N", 0.3809, 0.7378, 0.3467], ["Si", 0.5761, 0.2527, 0.2734], ["Al", 0.8789, 0.4502, 0.5133], ["N", 0.715, 0.2595, 0.2535], ["Si", 0.0008, 0.4438, 0.7558], ["N", 0.7042, 0.7139, 0.574], ["Al", 0.9763, 0.4951, 0.3204], ["N", 0.3516, 0.1766, 0.4826], ["N", 0.9729, 0.461, 0.4573], ["Al", 0.0665, 0.8949, 0.6903], ["Al", 0.7562, 0.977, 0.3278], ["N", 0.245, 0.6084, 0.5464], ["N", 0.8735, 0.3824, 0.8564], ["Si", 0.874, 0.485, 0.6186], ["Al", 0.2221, 0.964, 0.5958], ["Si", 0.8068, 0.7704, 0.7295], ["N", 0.6059, 0.297, 0.4547], ["Al", 0.2401, 0.5871, 0.365], ["N", 0.2717, 0.0578, 0.3102], ["Al", 0.897, 0.6895, 0.2524], ["N", 0.6573, 0.8712, 0.643], ["N", 0.963, 0.6061, 0.6587], ["N", 0.4851, 0.5713, 0.3041], ["N", 0.4752, 0.6339, 0.6304], ["N", 0.2633, 0.3526, 0.7768], ["N", 0.1159, 0.1251, 0.5421], ["Al", 0.0134, 0.0739, 0.2729], ["Al", 0.1724, 0.3193, 0.5567], ["Al", 0.9067, 0.7252, 0.3535], ["N", 0.2451, 0.1422, 0.8928], ["Al", 0.3001, 0.1621, 0.2489], ["Si", 0.4758, 0.1433, 0.7643], ["N", 0.4184, 0.848, 0.6555], ["Al", 0.8492, 0.1359, 0.4047], ["N", 0.513, 0.4209, 0.6441], ["N", 0.0539, 0.8003, 0.2365], ["N", 0.8859, 0.0288, 0.5907], ["N", 0.4648, 0.8219, 0.563], ["Al", 0.3893, 0.8548, 0.3923], ["N", 0.1904, 0.6081, 0.6375], ["N", 0.4588, 0.3581, 0.8552], ["N", 0.9782, 0.5148, 0.5698], ["N", 0.9951, 0.1803, 0.7623], ["Si", 0.8524, 0.1581, 0.7411], ["N", 0.4234, 0.6013, 0.8213], ["N", 0.3189, 0.3059, 0.2802], ["Al", 0.7024, 0.2235, 0.5904], ["Al", 0.6792, 0.2043, 0.3664], ["Si", 0.1142, 0.3022, 0.7972], ["Si", 0.5527, 0.9074, 0.6125], ["Si", 0.3873, 0.197, 0.8628], ["N", 0.4827, 0.6293, 0.5013], ["N", 0.3492, 0.1324, 0.7981], ["Al", 0.5245, 0.9052, 0.5005], ["N", 0.7401, 0.6825, 0.2534], ["N", 0.0654, 0.0371, 0.8178], ["N", 0.459, 0.1949, 0.2294], ["N", 0.7896, 0.5478, 0.4967], ["Si", 0.6364, 0.4307, 0.4857], ["N", 0.0484, 0.409, 0.7012], ["Si", 0.7163, 0.8908, 0.7569], ["N", 0.4113, 0.7928, 0.455], ["Al", 0.106, 0.4111, 0.4479], ["Al", 0.6317, 0.6147, 0.4117], ["Si", 0.6477, 0.7245, 0.6306], ["Al", 0.4449, 0.7209, 0.6889], ["N", 0.7198, 0.0296, 0.7663], ["N", 0.1225, 0.3087, 0.4916], ["Si", 0.3436, 0.4375, 0.3033], ["N", 0.8887, 0.0767, 0.4809], ["Al", 0.788, 0.0404, 0.5373], ["N", 0.0751, 0.1668, 0.3361], ["Al", 0.6523, 0.7426, 0.5145], ["N", 0.2155, 0.9592, 0.5242], ["Si", 0.7841, 0.0248, 0.6361], ["N", 0.8147, 0.3832, 0.3618], ["Al", 0.2814, 0.596, 0.7924], ["N", 0.308, 0.5793, 0.7227], ["Al", 0.1034, 0.1368, 0.8731], ["Si", 0.426, 0.6575, 0.4442], ["Al", 0.4013, 0.621, 0.5608], ["N", 0.0795, 0.2691, 0.8608], ["N", 0.1297, 0.0626, 0.2373], ["Al", 0.7436, 0.8328, 0.261], ["N", 0.1394, 0.7231, 0.479], ["Al", 0.4071, 0.4414, 0.8169], ["Si", 0.8979, 0.6029, 0.7169], ["Al", 0.4547, 0.464, 0.5112], ["N", 0.1269, 0.0306, 0.7301], ["Si", 0.4035, 0.4619, 0.627], ["N", 0.1734, 0.7902, 0.5913], ["N", 0.546, 0.7986, 0.7466], ["Si", 0.6612, 0.2052, 0.4805], ["Si", 0.0074, 0.0444, 0.7589], ["N", 0.6829, 0.0579, 0.5956], ["Si", 0.048, 0.1509, 0.4842], ["N", 0.0771, 0.9554, 0.624], ["N", 0.0026, 0.5872, 0.7574], ["Si", 0.3401, 0.4508, 0.7278], ["Al", 0.2467, 0.1966, 0.3351], ["N", 0.5661, 0.2444, 0.6042], ["N", 0.6336, 0.8227, 0.3089], ["N", 0.1828, 0.8795, 0.7972], ["Si", 0.5979, 0.3983, 0.5969], ["N", 0.5571, 0.4176, 0.5398], ["N", 0.6751, 0.9002, 0.497], ["N", 0.4629, 0.9406, 0.8363], ["N", 0.6002, 0.1918, 0.8039], ["Si", 0.3267, 0.884, 0.804], ["Si", 0.6305, 0.576, 0.2962], ["N", 0.2282, 0.4401, 0.3366], ["N", 0.9363, 0.7559, 0.7261], ["Al", 0.306, 0.7526, 0.5922], ["N", 0.7652, 0.7584, 0.4609], ["Si", 0.1119, 0.5109, 0.5814], ["Si", 0.5453, 0.0926, 0.8602], ["Al", 0.3964, 0.0541, 0.4699], ["N", 0.5298, 0.678, 0.3992], ["N", 0.8139, 0.3336, 0.6437], ["Al", 0.0084, 0.013, 0.3801], ["N", 0.0937, 0.5849, 0.3676], ["N", 0.8463, 0.0036, 0.2672], ["Al", 0.9514, 0.303, 0.6502], ["Si", 0.0186, 0.0218, 0.5874], ["N", 0.8543, 0.1425, 0.6775], ["N", 0.9395, 0.6957, 0.4165], ["N", 0.7102, 0.6017, 0.3548], ["N", 0.9954, 0.3015, 0.3964], ["N", 0.8336, 0.9764, 0.3928], ["Al", 0.8269, 0.2227, 0.2846], ["N", 0.8627, 0.9327, 0.73], ["N", 0.2791, 0.4049, 0.668], ["Si", 0.1082, 0.7957, 0.5252], ["Al", 0.5476, 0.9484, 0.7756], ["N", 0.3438, 0.4359, 0.5666], ["Si", 0.7561, 0.2562, 0.8225], ["N", 0.3836, 0.9988, 0.4015], ["Si", 0.5427, 0.6646, 0.7785], ["Si", 0.7942, 0.9208, 0.4532], ["Si", 0.886, 0.3559, 0.4114], ["N", 0.5477, 0.2182, 0.7087], ["Al", 0.7275, 0.3278, 0.7078], ["N", 0.4181, 0.9771, 0.7454], ["N", 0.9047, 0.5985, 0.3049], ["N", 0.7549, 0.5053, 0.6015], ["Al", 0.7561, 0.4815, 0.3349], ["N", 0.3491, 0.033, 0.6467], ["N", 0.7561, 0.2067, 0.4307], ["N", 0.841, 0.2967, 0.7605], ["N", 0.1043, 0.4461, 0.8013], ["Al", 0.4512, 0.2902, 0.4342], ["Al", 0.0414, 0.6284, 0.4246], ["N", 0.1796, 0.8079, 0.6967], ["H", 0.0721, 0.8496, 0.2041], ["H", 0.6764, 0.4529, 0.2477], ["H", 0.4577, 0.1182, 0.2141], ["H", 0.7456, 0.3032, 0.2198], ["H", 0.8364, 0.3888, 0.8897], ["H", 0.5257, 0.4059, 0.8815], ["H", 0.7511, 0.1334, 0.8967], ["H", 0.2264, 0.0599, 0.9094]]}, "definitions": "The barrier for holes is the channel's valence edge less the insulator's, and that for electrons is the insulator's conduction edge less the channel's. By our own rule, the glass's valence edge passes over one filled level for every 20 anions, which in oxides usually puts it 0.2 to 0.7 eV under the highest, and with nitrogen can put it further. Its conduction edge passes over up to as many empty levels that are spread over fewer than ten atoms.", "run_times": ["r²SCAN and HSE06 on the channel in our DFT code, 2 runs (3 to 12 atoms): 17 to 235 s each on 16 vCPUs (AMD EPYC, Intel Xeon).", "melt, quench and vibrations of the glass with PET-MAD, 6 runs (130 atoms): 1,259 to 3,785 s each on 4 vCPUs (AMD EPYC, Intel Xeon).", "r²SCAN relaxation of the glass in our DFT code, 5 runs (130 atoms): 117 to 394 s each on 16 vCPUs (AMD EPYC, Intel Xeon).", "levels of the glass in our DFT code, once with HSE06 and twice with dielectric-dependent PBE0, 5 runs (130 atoms): 137 to 277 s each on 16 vCPUs (AMD EPYC, Intel Xeon).", "r²SCAN relaxation of the glass in our DFT code, with no result: 255 s on 16 vCPUs (Intel Xeon).", "melt and quench of the film with PET-MAD, 16 runs (197 atoms): 2,802 to 4,890 s each on 4 vCPUs (AMD EPYC).", "relaxation of the sheet on the film with PET-MAD and D3, 16 runs (233 atoms): 451 to 1,094 s each on 4 vCPUs (AMD EPYC).", "r²SCAN+rVV10 relaxation of the stack in our DFT code, 16 runs (233 atoms): 116 to 344 s each on 16 vCPUs (AMD EPYC, Intel Xeon)."]}